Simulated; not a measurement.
{"formula": "La2In3Sn", "space_group": "Pmm2", "property": "orbital make-up of the electronic states", "method": {"name": "r²SCAN, with Löwdin's projections of the states", "program": "our DFT code", "known_error": "In our tests on 61 crystals, our DFT code and VASP agreed within 0.05 eV on a centre and 1 point on a share nine times in ten, but another choice of orbitals often changes a share by 10 to 60% of itself, and typically moves a centre by 0.1 eV, or by 0.3 for an early metal's d and 0.7 for a metal's p."}, "notes": ["Our DFT code projects the states on free atoms' orbitals, made orthogonal by Löwdin's method, and our own script averages over energy, so counts and shares are approximate.", "A shell's centre is the mean energy of the middle 80% of its filled states, over all its element's atoms, and its marks are the means around their 10% and 90% points. Its count includes its share of the bonds, so a formally empty shell has one too.", "Energies are from the Fermi level, and states are counted down to −12 eV, or −17 for La 5d, In 5s, In 5p, Sn 5s and Sn 5p. A shell may have gaps between its marks, so its centre is a mean and needn't be a level. Weight in a distant band can pull a mark far out, and the centre too.", "Densities of states are of both spins, and are converged to about 5%, except beside narrow peaks and in dips. Those at the Fermi level are averaged over about 0.1 eV, so beside a steep edge they take in its tail.", "The rest of the states lies in shells that aren't named, such as most elements' outer s, or in no orbital, as between the atoms. Most metals' empty p shells aren't projected on, so their neighbours' counts and shares take in part of that weight.", "The d shell of La is wide enough to take in part of the neighbours' states, so its weight in the filled states and at the Fermi level can be too high.", "The f shell of La is empty in the free atom, so its count is mixed in from other states, and its weight in the filled states and at the Fermi level depends much on the projection.", "These states are calculated without spin–orbit coupling, which would split In 5p and Sn 5p."], "values": {"filled_shells": {"La 5d": {"electrons_per_atom": 2.1, "centre_eV": -1.69, "lower_mark_eV": -6.1, "upper_mark_eV": -0.3}, "La 4f": {"electrons_per_atom": 0.1, "centre_eV": -1.41, "lower_mark_eV": -4.3, "upper_mark_eV": -0.2}, "In 5s": {"electrons_per_atom": 1.0, "centre_eV": -6.34, "lower_mark_eV": -8.6, "upper_mark_eV": -3.3}, "In 5p": {"electrons_per_atom": 2.2, "centre_eV": -2.55, "lower_mark_eV": -6.8, "upper_mark_eV": -0.6}, "Sn 5s": {"electrons_per_atom": 1.2, "centre_eV": -8.03, "lower_mark_eV": -9.1, "upper_mark_eV": -4.4}, "Sn 5p": {"electrons_per_atom": 2.8, "centre_eV": -2.73, "lower_mark_eV": -6.1, "upper_mark_eV": -1.1}}, "states_at_the_fermi_level_per_eV_per_atom": 0.42, "mean_states_per_eV_per_atom_in_ranges_from_the_fermi_level": {"−1.5 to 0 eV": 0.62, "−0.3 to 0 eV": 0.46, "0 to 0.3 eV": 0.47, "0 to 1.5 eV": 0.78}, "shares_at_the_fermi_level_percent": {"La 5d": 60, "In 5p": 21, "La 4f": 6, "Sn 5p": 5, "In 5s": 4, "Sn 5s": 1, "the rest": 3}, "states_at_the_fermi_level_per_eV_per_atom_of_its_element": {"La 5d": 0.77, "La 4f": 0.08, "In 5s": 0.032, "In 5p": 0.18, "Sn 5s": 0.028, "Sn 5p": 0.12}}, "structure": {"cell": {"a": 4.471, "b": 4.777, "c": 8.264}, "sites": [["La", "1a", 0, 0, 0], ["La", "1b", 0, 0.5, 0.4901], ["In", "1c", 0.5, 0, 0.3335], ["In", "1c", 0.5, 0, 0.665], ["In", "1d", 0.5, 0.5, 0.8238], ["Sn", "1d", 0.5, 0.5, 0.1592]], "relaxed_in": "r²SCAN", "starting_structure": "a calculated one from the Alexandria database"}, "ground_state": {"method": "r²SCAN", "program": "our DFT code", "energy_above_hull_meV_per_atom": 63, "magnetic_order": "none"}, "notes_on_the_results": {"notes": ["Within 1.5 eV of the Fermi level the density of states, per eV and atom and averaged over about 0.1 eV, is highest (2.49) at the upper end of that range. Within 1.5 eV of the Fermi level it is lowest (0.17) at +0.45 eV."]}, "run_times": {"this_property": ["Our DFT code, r²SCAN single point with density of states (6 atoms, 320 k-points, 1,680-point k-mesh for the density of states): 34 s on 16 vCPUs (AMD EPYC)."]}}